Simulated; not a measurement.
{"formula": "Rb2NaCdF6", "space_group": "Fm-3m", "property": "optical response and colour of a metal", "method": {"name": "r²SCAN", "program": "dft", "known_error": "In our tests on 21 metals, its reflectance near 633 nm missed the measured one by 4 percentage points in the median, but by 19 to 28 in copper, TiN and AuAl₂, and in an earlier test by 38 in VN."}, "notes": ["The spectrum is that of independent particles, without local fields or spin–orbit coupling. The free electrons' damping isn't calculated, but taken as 0.1 eV. The transitions between bands are smeared by 0.1 eV, and their lifetimes, which would smooth peaks and dips, are left out.", "A reflectance is a flat surface's at normal incidence, and the colour is that of its mirror reflection in daylight. They and ε are means over polarisations. The film is free-standing and has that mean ε, and the sunlight is AM1.5G. The sphere is far smaller than the wavelength, and a value for a range is a mean over photon energy.", "These are the figures of the magnetic order that is given, and can change much with that order. The plasma energy and colour can be far off if the moments are false.", "The lowest plasmon is taken as the first energy at which ε₁ rises through zero with an ε₂ under 2, or under 5 if that zero is sharp. The strongest peak of energy loss can lie far higher.", "The remaining notes are on the crystal's structure and ground state.", "Without a U, r²SCAN can turn an insulating oxide or halide with moments into a metal.", "r²SCAN can give a metal moments that are too large, or that the real one lacks, and can choose the wrong order."], "caution": "The crystal's structure or ground state is in some doubt; see the notes after the results.", "values": {"unscreened_plasma_energy_of_free_electrons_eV": 0.7, "lowest_plasmon_eV": 0.63, "interband_onset_eV": null, "width_of_clear_window_above_plasmon_eV": 0.36, "reflectance_percent": {"450 nm": 30, "550 nm": 21, "633 nm": 9, "650 nm": 7}, "permittivity_at_633_nm": {"ε1": 3.3, "ε2": 0.12}, "interband_ε2": {"0.5 eV": 0.8, "0.75 eV": 0.0, "1 eV": 1.0, "1.25 eV": 4.5, "1.5 eV": 0.56, "2 eV": 0.32, "3 eV": 0.0, "5 eV": 0.0}, "colour_CIELAB": {"L*": 52, "a*": -18, "b*": -7, "C*": 20}, "sunlight_absorbed_by_an_opaque_piece_percent": 84, "daylight_through_a_10_nm_film_percent": 73, "absorption_of_a_small_sphere_in_water_um2_per_um3": {"400 to 700 nm": 13, "700 to 1350 nm": 7.9}, "mean_interband_ε2_from_800_to_2500_nm": 1.6}, "structure": {"cell": {"a": 8.696}, "sites": [["Rb", "8c", 0.25, 0.25, 0.25], ["Na", "4a", 0, 0, 0], ["Cd", "4b", 0.5, 0.5, 0.5], ["F", "24e", 0.2558, 0, 0]], "relaxed_in": "r²SCAN", "starting_structure": "a calculated one from the Alexandria database"}, "ground_state": {"method": "r²SCAN", "program": "dft", "energy_above_hull_meV_per_atom": 2, "magnetic_order": "ferromagnetic"}, "notes_on_the_results": {"notes": ["With the transitions between bands, the lowest plasmon lies at 0.63 eV, where the mean ε₁ rises through zero and ε₂, with the free electrons' part, is 0.23.", "Up to 8 eV, the mean ε₂ of the transitions between bands has local peaks of 5.7 at 1.2 eV and 3.9 at 2.3 eV. It is already over 1 at 0.3 eV, the lowest energy that is looked at, so no onset is given. But it falls under 1 higher up. Counting only energies below 5 eV, it stays there longest from 2.64 eV, and that stretch ends at 10.38 eV. It stays under 1 from the plasmon up to 1.00 eV, which is a clear window of 0.36 eV.", "Between 0.5 and 5 eV, a small sphere of it in water absorbs with its most prominent peak at 2.56 eV, where its cross-section for each volume is 50 μm² per μm³ and ε is −0.90 + 1.9i. The sphere's plasmon needs ε₁ near −3.5 and a small ε₂.", "The remaining notes are on the crystal's structure and ground state.", "The Cd ions lie on a symmetry axis and, by a rough count from the net moment, may have their d level partly filled. Uniform strains that split it led to no clearly lower state, but no run started from a Jahn–Teller distortion that alternates from ion to ion. So r²SCAN could have missed a gap that needs such a distortion, or an order of the orbitals or charges."]}, "run_times": {"this_property": ["r²SCAN single point with independent-particle optics (10 atoms, 8×8×8 k-mesh, 95 bands, k·p interpolation between the k-points, spin-polarised): 75 s on 4 vCPUs (Intel Xeon)."]}}